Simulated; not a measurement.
{"formula": "MgTiO3", "space_group": "R-3", "property": "relaxed structure and ground state", "method": {"name": "RPBE", "program": "dft", "in_general": "The crystal is relaxed with density functional theory in a plane-wave PAW code, using RPBE, a GGA functional, with spin. DFT starts from a learned potential's guess (PET-MAD or PET-OMat) where that lies near the starting structure, and from the starting structure too where the guess goes far. A few collinear magnetic orders are tried wherever a moment survives, and the relaxation keeps the starting symmetry unless such an order lowers it. All this is at 0 K, for perfectly ordered crystals, without zero-point energy, spin–orbit coupling, a Hubbard U or long-range dispersion forces."}, "values": {"volume_Å3_per_atom": 10.83, "density_g_per_cm3": 3.69, "formation_energy_eV_per_atom": -2.78, "band_gap_eV": 3.57, "least_direct_gap_eV": 3.58, "magnetic_order": "none"}, "structure": {"cell": {"a": 5.139, "c": 14.202}, "sites": [["Mg", "6c", 0, 0, 0.1452], ["Ti", "6c", 0, 0, 0.357], ["O", "18f", 0.0153, 0.3716, 0.9203]], "relaxed_in": "RPBE", "starting_structure": "a measured one from the Crystallography Open Database", "before_relaxation": {"space_group": "R-3", "cell": {"a": 5.054, "c": 13.898}, "sites": [["Mg", "6c", 0, 0, 0.1444], ["Ti", "6c", 0, 0, 0.355], ["O", "18f", 0.0174, 0.3726, 0.9203]]}}, "measured": ["Measured at an unlisted temperature: a = 5.054 Å and c = 13.898 Å (Yamanaka, American Mineralogist, 2005; COD 9003758). The relaxed volume is 5.7% larger. In the measured cell, the relaxed fractional coordinates put every atom within 0.03 Å of its measured place."], "notes_on_the_results": {"notes": ["Relaxed MgTiO₃: space group R-3, 10 atoms in the primitive cell, 10.83 Å³ per atom, 3.69 g/cm³", "Neighbours: Mg has 6 O (3 at 2.09 and 3 at 2.21 Å) [MgO₆ octahedron, angles 77 to 102°]. Ti has 6 O (3 at 1.88 and 3 at 2.16 Å) [TiO₆ octahedron, uneven bonds, angles 79 to 103°]. O has 2 Ti at 1.88 and 2.16 Å and 2 Mg at 2.09 and 2.21 Å. The shortest Mg–Ti distance is 3.01 Å, Mg–Mg 3.03 Å and Ti–Ti 3.04 Å.", "Formation energy: −2.780 eV per atom, from hcp Mg (space group P6_3/mmc), hcp Ti (space group P6_3/mmc) and O₂ molecules.", "Magnetism: no moments survive from a start with parallel spins.", "Band gap (RPBE): 3.57 eV, indirect, from a point near k = (0.42, −0.4, 0.34) to a point near k = (0.13, 0.37, 0.44). At their nearest, the two edges' k-points lie 0.19 Å⁻¹ apart. The least direct gap is 3.58 eV, at a point near k = (0.02, 0.43, 0.32). Here k is in the reciprocal axes of the conventional cell."]}, "run_times": {"this_calculation": ["RPBE single point, 2 runs (10 atoms): 3 s (432 k-points) and 8 s (98 k-points, spin-polarised) on 4 vCPUs (Intel Xeon).", "RPBE relaxation (10 atoms, 98 k-points, 10 steps): 12 s on 4 vCPUs (Intel Xeon).", "RPBE single point with band energies, 3 runs (10 atoms, 98 k-points): from 3 s (bands at 60 k-points) to 4 s (bands at 92 k-points) on 4 vCPUs (Intel Xeon), summing to 10 s.", "Together these used 2.2 vCPU-minutes."]}}